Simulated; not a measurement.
{"formula": "K2UTe3", "space_group": "C2/m", "property": "band gap", "method": {"name": "HSE06, without phonons or spin–orbit coupling", "program": "dft", "known_error": "We have no test on such magnets, and in our tests on four magnetic dioxides of actinides HSE06 missed the measured gap by 0.3 eV on average."}, "notes": ["Whether the gap is direct is judged in the zone of the magnetic cell, which is twice as large as the crystal's primitive cell and folds its bands.", "Spin–orbit coupling, which is left out, splits a partly filled f shell, and may change this gap markedly.", "The remaining notes are on the crystal's structure and ground state.", "A partly filled 5f shell has several states in r²SCAN, and a calculation can end in one that is up to 0.1 eV per atom above the lowest, with another gap and another ranking of the magnetic orders.", "The ground state's moments on uranium are the spins alone, without the orbital moments that spin–orbit coupling brings. The real moments on uranium, and their order, may be quite different, or they may vanish.", "r²SCAN+rVV10 can choose the wrong magnetic order, or give one to a crystal that really has none."], "caution": "The crystal's structure or ground state is in some doubt; see the notes after the results.", "values": {"band_gap_eV": 2.05, "gap_type": "indirect, but nearly direct", "least_direct_gap_eV": 2.08, "band_gap_with_spin_orbit_eV": null}, "structure": {"cell": {"a": 8.021, "b": 13.855, "c": 8.497, "beta": 108.4}, "sites": [["K", "2a", 0, 0, 0], ["K", "2d", 0, 0.5, 0.5], ["K", "4g", 0, 0.346, 0], ["U", "4h", 0, 0.168, 0.5], ["Te", "4i", 0.2067, 0, 0.7125], ["Te", "8j", 0.2434, 0.1834, 0.2818]], "relaxed_in": "r²SCAN+rVV10", "starting_structure": "a measured one from the Crystallography Open Database"}, "ground_state": {"method": "r²SCAN+rVV10", "program": "dft", "energy_above_hull_meV_per_atom": 0, "band_gap_eV": 0.38, "band_gap_with_spin_orbit_eV": 0.32, "magnetic_order": "antiferromagnetic"}, "notes_on_the_results": {"notes": ["HSE06 with spin–orbit coupling isn't set up here for magnets. The change that the coupling makes in r²SCAN+rVV10 would leave a gap of 1.98 eV, but what it does to this partly filled shell there needn't hold in HSE06.", "The remaining notes are on the crystal's structure and ground state.", "The ground state's band edges weren't searched for again with spin–orbit coupling, so its gap with that may be too wide."]}, "run_times": {"this_property": ["HSE06 single point with band energies, 2 runs (24 atoms, 8 k-points, bands at 6 k-points, spin-polarised): 46 min to 2.4 h each on 32 vCPUs (AMD EPYC).", "PBEsol+U single point, 2 runs (24 atoms, 4 k-points, spin-polarised): 24 s to 7.0 min each on 4 vCPUs (AMD EPYC).", "PBEsol+U search for the lowest filling of the orbitals (24 atoms, 4 k-points, spin-polarised, light settings): 8.8 min on 4 vCPUs (AMD EPYC).", "Together these used 103 vCPU-hours."]}}